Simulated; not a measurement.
{"material": "amorphous SiO₂/largely crystalline HfO₂ with an oxide layer of 50% Ce and 50% Li", "family": "dipole layers between amorphous silica and largely crystalline hafnia", "design": {"dopant": "Li", "codopant": "Ce", "share": 50}, "added_cations_1e14_per_cm2": {"Ce": 3.63, "Li": 3.63}, "method": "Learned potentials made this structure. NEP89 quenched the two films, and PET-MAD relaxed them, and then, with every mass set to 25 u, melted the middle of the stack at 5000 K, held it at 3200 K for 4.5 ps, cooled it to 1400 K in 9 ps and then to 100 K, and relaxed it. r²SCAN at 500 eV (PAW, Γ point, dipole correction) then relaxed it for up to 12 steps, towards 0.12 eV/Å. Atoms tagged 0 stayed where the potentials put them, and those tagged 2 moved as one body. The undoped stacks' and crystalline oxides' values were calculated beforehand in the DFT code, with the same PAW files. A threshold shift is the vacuum step of a blank, which is the same stack with a layer of HfO₂, less this stack's.", "check_against_measurements": "This method missed its check: for six elements, differences between mean shifts were 0.32 V off, where 0.25 was allowed and predicting no change gives 0.44. That supports a large change's direction, and not its size. The other quantities are unchecked. No measured shift was compared for Ce. No measured shift was compared for Li.", "limits": "There is no silicon channel, gate metal or fixed charge, and the layer was put at the interface by hand. The potentials have no explicit long-range electrostatics. PET-MAD's energies favour large dipoles more than r²SCAN's do, so it probably exaggerates differences between layers. The slab's free faces can set its gap. The melt's height is fixed by an assumed volume for each oxide, which the added thickness mostly repeats.", "note": "This is one small glass. Its step scatters from glass to glass by 0.6 to 1.2 V, depending on the layer, so only the mean of many is a prediction. A state's shares are as the DFT code divides it among the atoms, and another division would give other shares.", "zero_of_the_shifts": "The blank only adds HfO₂ to HfO₂, which should shift nothing, yet its vacuum step lies 0.26 ± 0.05 V from that of the stack with no layer, for an unknown cause. So the zero of these shifts is unsure by about that much, and those from the blank were mostly more negative than the measured ones.", "threshold_shift_of_all_cells_V": {"mean": -0.729, "standard_error": 0.064, "cells": 121, "mean_from_the_stack_with_no_layer": -0.467}, "r2SCAN": {"vacuum_step_hafnia_less_silica_eV": -0.722, "slab_gap_eV": 1.013, "highest_filled_state_shares": {"Si": 0.0, "O": 0.93, "Hf": 0.06, "Ce": 0.0, "Li": 0.01}, "lowest_empty_state_shares": {"Si": 0.0, "O": 0.05, "Hf": 0.0, "Ce": 0.95, "Li": 0.0}, "threshold_shift_V": -1.3, "largest_force_left_eV_per_angstrom": 0.085, "dopants": {"Ce": {"effective_coordination_number": 4.57, "oxygen_bond_angstrom": 2.209, "share_of_its_oxygens_on_Si": 0.84, "share_of_its_oxygens_on_Hf": 0.37}, "Li": {"effective_coordination_number": 3.76, "oxygen_bond_angstrom": 1.975, "share_of_its_oxygens_on_Si": 0.47, "share_of_its_oxygens_on_Hf": 0.73}}, "Si_O_Si_bridges": 36, "oxygens_on_one_Si": 24, "O_O_bonds": 0}, "structure_from_the_learned_potentials": {"cell_angstrom": [10.5, 10.5, 28.0], "elements": "Si O Si O Si O Si Si O O O Si O Si O O O Si O O O O Si O Si O O O O Si O O O O O O Si Si Si Si Si O O O O O Si O O O O O O O O O Si O O O Si Si O O O Si O Si O O Si Si O O Hf Hf O O Hf O Hf O O O O Hf Hf O Hf O Hf O O Hf O O O O O Hf O Hf O O O O Hf O O O O Hf O O Hf O O Hf Hf O O Hf O Hf Hf O Hf O O O Hf O O O Hf O O O O O O Hf Hf O O Ce O O Li Li O O O O Ce O O Ce Ce O Li Li", "tags": "010100001111110111111101100110010010111010000111100000100001010011010010121221122121122112221112211121211111221211112211122212121221221222121222111111111111111111", "positions_angstrom": [[3.743, 9.258, 7.125], [6.183, 2.849, 17.637], [0.996, 9.025, 6.283], [2.546, 7.556, 12.329], [5.669, 6.847, 7.291], [3.729, 0.395, 7.338], [1.188, 6.043, 5.964], [9.689, 3.949, 5.733], [9.138, 10.425, 10.095], [4.804, 6.249, 12.205], [4.085, 1.17, 12.805], [8.729, 1.21, 9.194], [0.6, 8.354, 10.215], [10.047, 3.392, 10.862], [6.398, 7.084, 8.716], [6.595, 0.241, 12.753], [8.839, 2.526, 10.159], [5.961, 1.385, 18.319], [0.13, 4.446, 9.758], [8.342, 8.026, 10.276], [1.165, 3.473, 17.229], [9.171, 2.47, 14.181], [3.985, 4.706, 6.085], [3.099, 6.157, 14.456], [9.838, 3.941, 13.815], [5.349, 4.508, 5.16], [6.988, 3.467, 6.993], [3.675, 4.05, 17.065], [5.645, 1.62, 10.673], [10.188, 5.199, 8.398], [9.614, 4.097, 7.36], [2.6, 4.86, 12.177], [8.946, 6.193, 8.683], [3.477, 3.138, 6.324], [5.2, 4.238, 10.387], [4.702, 2.614, 8.405], [1.717, 10.176, 15.0], [9.603, 8.935, 10.669], [4.686, 2.759, 10.005], [4.295, 1.884, 7.021], [5.294, 0.555, 11.839], [2.595, 9.152, 5.976], [4.532, 5.652, 7.336], [8.241, 4.316, 5.027], [0.747, 9.041, 7.894], [3.183, 2.562, 10.541], [5.808, 5.125, 11.596], [1.06, 0.211, 13.577], [4.594, 9.668, 11.376], [8.18, 1.117, 5.989], [0.695, 7.567, 5.617], [9.844, 1.242, 7.998], [0.072, 10.287, 5.795], [0.232, 5.026, 5.146], [2.046, 10.376, 10.035], [2.716, 5.594, 5.56], [6.854, 4.629, 5.842], [5.634, 1.477, 6.209], [7.288, 1.22, 8.4], [7.148, 5.785, 10.894], [9.772, 1.103, 6.347], [5.36, 3.678, 14.343], [5.046, 8.304, 6.788], [3.22, 8.6, 8.518], [0.661, 2.322, 11.323], [7.692, 6.707, 9.638], [6.85, 6.189, 6.352], [1.718, 9.066, 9.173], [0.929, 5.877, 7.575], [10.278, 2.436, 5.549], [3.269, 6.199, 12.82], [7.044, 1.832, 6.904], [3.923, 9.763, 17.132], [3.237, 3.175, 20.96], [7.82, 3.288, 15.694], [1.988, 6.667, 22.546], [6.091, 4.921, 22.97], [6.166, 2.298, 14.777], [3.052, 10.139, 18.815], [0.842, 4.918, 22.973], [1.989, 3.169, 22.546], [4.551, 1.29, 19.148], [8.486, 3.168, 20.961], [9.459, 6.826, 17.224], [1.967, 1.413, 18.764], [9.9, 8.417, 21.442], [7.238, 3.169, 22.547], [7.919, 4.602, 17.181], [2.749, 3.438, 18.805], [0.844, 8.418, 22.967], [4.651, 8.421, 21.442], [5.765, 10.171, 21.157], [4.314, 4.907, 19.293], [5.651, 5.013, 17.596], [1.684, 6.314, 16.963], [0.844, 1.42, 22.969], [8.485, 6.672, 20.96], [7.218, 1.376, 19.345], [9.902, 10.114, 17.419], [5.562, 8.433, 17.582], [3.284, 4.923, 22.919], [8.203, 6.595, 18.823], [0.514, 6.666, 21.157], [6.89, 4.96, 19.31], [4.365, 8.454, 19.34], [1.836, 8.457, 18.687], [8.458, 10.162, 18.881], [9.646, 8.388, 19.316], [0.516, 3.17, 21.156], [3.235, 10.168, 20.959], [3.741, 3.55, 14.404], [9.901, 4.917, 21.443], [1.767, 5.042, 19.27], [8.841, 4.835, 14.717], [0.323, 1.595, 17.489], [7.984, 10.366, 14.954], [8.535, 1.423, 22.918], [1.987, 10.168, 22.544], [0.287, 8.243, 17.38], [9.749, 1.473, 19.322], [5.996, 4.654, 15.481], [9.901, 1.42, 21.443], [6.093, 1.419, 22.972], [7.237, 6.67, 22.545], [8.156, 3.345, 18.874], [3.286, 8.419, 22.917], [2.933, 6.636, 18.818], [3.285, 1.421, 22.912], [6.746, 6.745, 17.337], [8.532, 4.92, 22.915], [4.651, 4.921, 21.443], [9.496, 4.883, 19.314], [8.536, 8.42, 22.919], [8.485, 10.171, 20.961], [2.292, 4.757, 15.772], [5.765, 3.17, 21.158], [3.236, 6.67, 20.96], [6.094, 8.422, 22.969], [7.171, 8.599, 18.871], [0.512, 10.168, 21.157], [1.09, 8.799, 15.618], [4.653, 1.419, 21.441], [7.239, 10.17, 22.548], [5.764, 6.672, 21.155], [9.643, 4.208, 12.211], [5.59, 10.473, 14.96], [5.989, 4.096, 12.873], [1.539, 0.864, 16.062], [1.717, 1.658, 9.836], [8.177, 6.154, 15.972], [6.341, 0.128, 17.351], [0.908, 3.989, 14.303], [4.31, 6.73, 17.355], [5.763, 8.61, 15.514], [2.621, 9.611, 12.164], [3.209, 9.684, 14.477], [8.924, 2.321, 17.072], [8.895, 0.306, 13.329], [2.446, 2.838, 12.627], [9.653, 9.1, 12.263], [3.052, 7.835, 15.475], [0.32, 5.112, 17.995]]}, "structure_after_r2SCAN": {"cell_angstrom": [10.5, 10.5, 28.0], "elements": "Si O Si O Si O Si Si O O O Si O Si O O O Si O O O O Si O Si O O O O Si O O O O O O Si Si Si Si Si O O O O O Si O O O O O O O O O Si O O O Si Si O O O Si O Si O O Si Si O O Hf Hf O O Hf O Hf O O O O Hf Hf O Hf O Hf O O Hf O O O O O Hf O Hf O O O O Hf O O O O Hf O O Hf O O Hf Hf O O Hf O Hf Hf O Hf O O O Hf O O O Hf O O O O O O Hf Hf O O Ce O O Li Li O O O O Ce O O Ce Ce O Li Li", "tags": "010100001111110111111101100110010010111010000111100000100001010011010010121221122121122112221112211121211111221211112211122212121221221222121222111111111111111111", "positions_angstrom": [[3.743, 9.258, 7.125], [6.677, 3.104, 17.415], [0.996, 9.025, 6.283], [2.708, 7.638, 12.045], [5.669, 6.847, 7.291], [3.729, 0.395, 7.338], [1.188, 6.043, 5.964], [9.689, 3.949, 5.733], [9.165, 10.483, 10.136], [4.975, 6.4, 12.063], [4.47, 1.317, 12.829], [8.743, 1.245, 9.201], [0.55, 8.323, 10.166], [10.189, 3.417, 10.83], [6.398, 7.084, 8.716], [6.957, 0.45, 12.651], [8.936, 2.561, 10.167], [6.544, 1.7, 18.216], [0.248, 4.431, 9.691], [8.337, 8.092, 10.258], [1.619, 3.793, 17.09], [9.53, 2.662, 14.097], [3.985, 4.706, 6.085], [3.327, 6.355, 14.258], [10.154, 4.139, 13.708], [5.349, 4.508, 5.16], [6.988, 3.467, 6.993], [4.134, 4.393, 16.947], [5.929, 1.904, 10.653], [10.188, 5.199, 8.398], [9.614, 4.097, 7.36], [2.844, 4.892, 12.081], [8.946, 6.193, 8.683], [3.477, 3.138, 6.324], [5.189, 4.388, 10.281], [4.702, 2.614, 8.405], [2.133, 10.398, 14.824], [9.617, 8.967, 10.678], [4.792, 2.857, 9.986], [4.295, 1.884, 7.021], [5.645, 0.792, 11.785], [2.595, 9.152, 5.976], [4.532, 5.652, 7.336], [8.241, 4.316, 5.027], [0.747, 9.041, 7.894], [3.357, 2.473, 10.62], [5.907, 5.21, 11.483], [1.543, 0.447, 13.369], [4.973, 9.934, 11.199], [8.18, 1.117, 5.989], [0.695, 7.567, 5.617], [9.844, 1.242, 7.998], [0.072, 10.287, 5.795], [0.232, 5.026, 5.146], [2.082, 10.317, 10.068], [2.716, 5.594, 5.56], [6.854, 4.629, 5.842], [5.634, 1.477, 6.209], [7.288, 1.22, 8.4], [7.282, 5.78, 10.831], [9.772, 1.103, 6.347], [5.649, 3.864, 14.271], [5.046, 8.304, 6.788], [3.22, 8.6, 8.518], [0.78, 2.348, 11.342], [7.726, 6.76, 9.609], [6.85, 6.189, 6.352], [1.704, 9.024, 9.187], [0.929, 5.877, 7.575], [10.278, 2.436, 5.549], [3.431, 6.309, 12.631], [7.044, 1.832, 6.904], [4.595, 10.233, 16.956], [3.82, 3.528, 20.799], [8.189, 3.48, 15.605], [2.571, 7.019, 22.386], [6.674, 5.274, 22.809], [6.484, 2.509, 14.695], [3.645, 10.496, 18.647], [1.424, 5.27, 22.812], [2.572, 3.522, 22.386], [5.128, 1.619, 19.023], [9.069, 3.521, 20.8], [9.983, 7.109, 17.093], [2.526, 1.728, 18.552], [10.483, 8.77, 21.281], [7.821, 3.522, 22.386], [8.349, 4.877, 16.998], [3.263, 3.779, 18.697], [1.427, 8.77, 22.806], [5.234, 8.774, 21.281], [6.348, 10.523, 20.996], [4.853, 5.245, 19.13], [6.157, 5.332, 17.431], [2.214, 6.643, 16.81], [1.426, 1.772, 22.808], [9.068, 7.025, 20.799], [7.781, 1.785, 19.258], [10.386, 10.449, 17.254], [6.153, 8.736, 17.467], [3.867, 5.275, 22.758], [8.727, 6.92, 18.69], [1.097, 7.018, 20.996], [7.428, 5.276, 19.153], [4.928, 8.811, 19.166], [2.428, 8.832, 18.437], [8.949, 10.513, 18.724], [10.221, 8.745, 19.148], [1.099, 3.522, 20.995], [3.818, 10.521, 20.798], [4.026, 3.715, 14.369], [10.484, 5.27, 21.282], [2.3, 5.392, 19.124], [9.175, 5.047, 14.587], [0.828, 1.878, 17.332], [8.316, 10.788, 14.86], [9.118, 1.775, 22.757], [2.57, 10.52, 22.383], [0.771, 8.562, 17.267], [10.325, 1.792, 19.159], [6.342, 4.888, 15.322], [10.484, 1.772, 21.282], [6.676, 1.772, 22.811], [7.82, 7.023, 22.384], [8.73, 3.7, 18.73], [3.868, 8.772, 22.756], [3.475, 6.977, 18.659], [3.868, 1.774, 22.751], [7.281, 7.048, 17.187], [9.115, 5.273, 22.754], [5.234, 5.273, 21.282], [10.048, 5.218, 19.146], [9.119, 8.773, 22.758], [9.068, 10.524, 20.8], [2.679, 4.973, 15.684], [6.347, 3.522, 20.997], [3.818, 7.022, 20.799], [6.676, 8.775, 22.808], [7.74, 8.861, 18.782], [1.095, 10.521, 20.996], [1.408, 9.084, 15.426], [5.236, 1.772, 21.28], [7.822, 10.522, 22.387], [6.347, 7.024, 20.994], [9.864, 4.351, 12.115], [5.925, 10.743, 14.904], [6.129, 4.193, 12.74], [2.033, 1.144, 15.836], [1.842, 1.63, 9.914], [8.711, 6.406, 15.829], [7.029, 0.389, 17.362], [1.226, 4.177, 14.18], [4.839, 7.086, 17.191], [6.336, 8.911, 15.398], [3.067, 9.697, 12.051], [3.599, 9.781, 14.356], [9.434, 2.631, 16.944], [9.216, 0.536, 13.186], [2.654, 2.884, 12.675], [9.731, 9.172, 12.268], [3.368, 7.911, 15.4], [0.851, 5.483, 17.857]]}, "run_times": ["melt and quench of 2 cells with the learned potential PET-MAD, 64 runs (162 atoms): 2,129 to 5,358 s each on 4 vCPUs (AMD EPYC, Intel Xeon).", "r²SCAN relaxation, 128 runs (162 atoms): 332 to 5,263 s each on 16 vCPUs (AMD EPYC, Intel Xeon).", "HSE06 single point, 4 runs (162 atoms): 456 to 1,578 s each on 16 vCPUs (AMD EPYC, Intel Xeon)."]}